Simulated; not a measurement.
{"formula": "Mn2Sb3O5I3", "space_group": "P-1", "property": "altermagnetism and spin splitting", "method": {"name": "r²SCAN+U+rVV10 (U = 1.7 eV on Mn)", "program": "dft", "known_error": "Its classing of a given order agreed with a second analysis for all 137 antiferromagnets in our tests, so it is as sure as the calculated order and structure."}, "notes": ["These values belong to the calculated collinear order, which may well not be the real one, and another order would have others.", "The values leave out spin–orbit coupling.", "The remaining notes are on the crystal's structure and ground state.", "In our tests on oxides of divalent Mn or Ni, the gap in r²SCAN with a U was mostly too narrow, by up to 1.8 eV.", "r²SCAN+U+rVV10 can choose the wrong magnetic order, or give one to a crystal that really has none."], "structure": {"cell": {"a": 6.406, "b": 9.617, "c": 10.262, "alpha": 95.89, "beta": 107.2, "gamma": 92.39}, "sites": [["Mn", "2i", 0.2192, 0.417, 0.5002], ["Mn", "2i", 0.2493, 0.708, 0.7589], ["Sb", "2i", 0.2118, 0.434, 0.166], ["Sb", "2i", 0.2663, 0.7319, 0.4126], ["Sb", "2i", 0.2736, 0.1397, 0.2873], ["O", "2i", 0.0864, 0.3128, 0.2829], ["O", "2i", 0.1511, 0.6291, 0.5378], ["O", "2i", 0.356, 0.5413, 0.3545], ["O", "2i", 0.416, 0.2451, 0.4738], ["O", "2i", 0.4167, 0.2759, 0.1968], ["I", "2i", 0.1926, 0.8044, 0.0317], ["I", "2i", 0.2513, 0.4088, 0.8034], ["I", "2i", 0.2629, 0.9874, 0.6686]], "relaxed_in": "r²SCAN+U+rVV10 (U = 1.7 eV on Mn)", "starting_structure": "a calculated one from the Materials Project"}, "values": {"is_altermagnet": false, "largest_spin_moment_within_a_sphere_μB": 4.2}, "ground_state": {"method": "r²SCAN+U+rVV10", "program": "dft", "energy_above_hull_meV_per_atom": 0, "magnetic_order": "antiferromagnetic"}, "notes_on_the_results": {"notes": ["In the calculated order, spins are opposed in all of the Mn1–Mn1 pairs at 3.29 Å and in none of the Mn1–Mn2 pairs at 3.44 Å. An element's sites are numbered as they come in the structure. The real crystal's pattern can be another.", "It isn't an altermagnet, since an inversion takes one spin's atoms to the other's, which makes the two spins' bands the same at every k-point. None of the orders that were searched is one."]}}